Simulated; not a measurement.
{"formula": "SrAlTaO5", "space_group": "C2/c", "property": "refractive index and optical absorption", "method": {"name": "r²SCAN by independent particles, moved to HSE06's gap, without excitons, local fields, phonons or spin–orbit coupling", "program": "dft", "known_error": "In our tests on 54 crystals with direct gaps over 1.2 eV, it missed the refractive index measured below the gap by 3% on average, while Abbe numbers were about a quarter too high, and absorption near the edge was often only half the measured."}, "notes": ["The onsets share the error of HSE06's gap. In our tests on 35 oxides of early transition metals to which it gave over 4 eV, HSE06's gap was always wider than the measured one, mostly an edge of absorption, by 1.0 eV on average.", "Coordinates of k are in the reciprocal axes of the conventional cell.", "The remaining notes are on the crystal's structure and ground state.", "In a wide-gap oxide of Ti, V, Nb, Ta, Mo or W, the gap in r²SCAN is typically 0 to 15% below the measured edge of absorption, by our tests."], "caution": "Some of these results are doubtful; see the notes after them.", "structure": {"cell": {"a": 6.876, "b": 9.124, "c": 7.438, "beta": 114.41}, "sites": [["Sr", "4e", 0, 0.3315, 0.25], ["Al", "4e", 0, 0.6861, 0.25], ["Ta", "4a", 0, 0, 0], ["O", "4e", 0, 0.0642, 0.25], ["O", "8f", 0.0937, 0.2027, 0.6068], ["O", "8f", 0.1979, 0.4357, 0.9059]], "relaxed_in": "r²SCAN", "starting_structure": "a calculated one from the Alexandria database"}, "values": {"refractive_index_at_long_wavelengths": 1.87, "electronic_permittivity": 3.5, "refractive_index_at_589_nm": 1.9, "refractive_index_at_589_nm_by_polarisation": {"along b": 1.89, "nearly perpendicular to the bc plane": 1.9, "at 8° from c": 1.92}, "birefringence_at_long_wavelengths": 0.021, "birefringence_at_589_nm": 0.026, "abbe_number": 39, "onset_of_direct_absorption_at_1_per_μm_eV": 5.78, "onset_above_band_gap_eV": 0.26, "onset_of_direct_absorption_at_10_per_μm_eV": 6.06, "direct_absorption_at_589_nm_per_μm": 0, "efficiency_of_an_ideal_solar_cell_0.5_μm_thick_by_direct_absorption_percent": 0.0}, "ground_state": {"method": "r²SCAN", "program": "dft", "energy_above_hull_meV_per_atom": 9, "magnetic_order": "none"}, "notes_on_the_results": {"notes": ["Every transition is moved up by 1.09 eV, which makes the least direct gap 5.63 eV, as in HSE06. The band gap in HSE06 is 5.52 eV, and without phonons nothing is absorbed between the two.", "The transition across r²SCAN's least direct gap, at a point near k = (0.26, 0, 0), is weak: its Kane energy 2|p|²/m is 0.01 eV, as a mean over polarisations. The first transition at that point whose mean Kane energy is 1 eV or more lies 1.16 eV higher.", "Some polarisation reaches 1 per μm at 5.75 eV, and at 5.84 eV all of them do, a spread of 0.09 eV. The first polarisation lies at 12° from c and the last along b, 90° apart.", "Up to 13 eV, the mean ε₂, smoothed, has peaks of 6.3 at 6.7 eV and 3.9 at 12.3 eV.", "Spin–orbit coupling, which is left out, narrows the least direct gap by 0.06 eV, and may move the onsets by as much."]}, "run_times": {"this_property": ["HSE06 single point with band energies (16 atoms, 24 k-points, bands at 5 k-points): 19 s on 16 vCPUs (AMD EPYC).", "r²SCAN single point with independent-particle optics, 2 runs (16 atoms, 84 k-points): 22 s (1 k-point for the optics, 50 empty bands) and 4.3 min (67 empty bands) on 4 vCPUs (AMD EPYC).", "Together these used 24 vCPU-minutes."]}}